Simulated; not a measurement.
{"formula": "SrMg2PtIn", "space_group": "I4mm", "property": "Bader charges", "method": {"name": "r²SCAN, with Bader's analysis of the density", "program": "our DFT code", "known_error": "In our tests on over 100 crystals, our DFT code's and VASP's mean charges of an element differed by 0.01 e in the median, and by about 0.3 e at most, in perchlorates, where our DFT code's match a calculation with all the electrons."}, "notes": ["A Bader charge is not an oxidation state: in a salt it's usually smaller, and in an alloy it also counts how the atoms share the space.", "Our own script averages the atoms' charges, and gives any maximum of the density on a bond between two like atoms of a non-metal or metalloid to those atoms.", "Electrons between the atoms, as in an electride, count as an atom's unless the density has a maximum there.", "The values leave out spin–orbit coupling."], "structure": {"cell": {"a": 4.439, "c": 12.564}, "sites": [["Sr", "2a", 0, 0, 0], ["Mg", "4b", 0, 0.5, 0.2238], ["Pt", "2a", 0, 0, 0.6019], ["In", "2a", 0, 0, 0.3858]], "relaxed_in": "r²SCAN", "starting_structure": "a calculated one from the Open Quantum Materials Database"}, "values": {"mean_charges_e": {"Sr": 1.38, "Mg": 1.41, "Pt": -2.69, "In": -1.51}, "mean_basin_volumes_Å3": {"Sr": 20.3, "Mg": 8.4, "Pt": 43.4, "In": 43.2}}, "ground_state": {"method": "r²SCAN", "program": "our DFT code", "energy_above_hull_meV_per_atom": 81, "magnetic_order": "none"}, "run_times": {"this_property": ["Our DFT code, r²SCAN single point with Bader charges (5 atoms, 800 k-points): 17 s on 4 vCPUs (AMD EPYC)."]}}